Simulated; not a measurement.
{"material": "Pm-3m LaPb₃(110) on Pm-3m YPt₃(110)", "family": "joints between two conductors", "design": {"substrate": "YPt3", "film": "LaPb3", "fit": 1}, "method": "One abrupt interface between two stoichiometric slabs in vacuum, at 0 K, with the film strained to the substrate. Indices are on the axes of each space group's standard setting. Each crystal was relaxed beforehand in r²SCAN+rVV10 in VASP. The learned potential PET-MAD ranked its faces and endings, and with D3 chose the arrangement, and but for magnetic metals and some other magnets set the film's thinning and inner displacements and each slab's far face, which DFT holds as they are. r²SCAN+rVV10 in our DFT code (PAW, 480 eV, dipole correction) relaxed up to 6 Å on each side of the interface, and the same atoms of each slab alone, for up to three pairs of endings. The values are those of the pair with the highest work of separation less the cost of its two cuts, which is the potential's less what the bare slabs gain in DFT.", "check_against_measurements": {"summary": "The works were compared with published values for 30 pairs. The 6 pairs of solid elements, whose values rest on estimated surface energies, were 0.27 J/m² off (root mean square), but the 24 of a metal on a carbide, nitride or boride, mostly measured as liquid drops and then raised by 28% (the median by which the solid metals' calculated surface energies exceed their liquids' measured surface tensions), were 1.3 J/m² too high on average, and their differences hardly beat predicting none (1.15 against 1.26 J/m²). The work functions of 41 faces, nearly all of elements, were 0.31 eV off, and 0.11 eV too low on average. Works between other compounds, and the distance, are unchecked. About a fifth of the library was added after this comparison: most of its magnets, ordered alloys and semimetals, every crystal of over 24 atoms, and those with Pr, Nd or a noble gas.", "properties": {"work of separation": {"bar": "missed, with an error in a change of 1.18 J/m², against a bar of 0.45 and 1.44 for predicting no change", "least_change_taken_as_resolved": "1.45 J/m²"}, "contact potential": {"bar": "missed, with an error in a change of 0.41 eV, against a bar of 0.30 and 0.82 for predicting no change", "least_change_taken_as_resolved": "0.45 eV"}}}, "warnings": ["Nothing tests how far the two crystals would react in time, or whether this interface could be grown. Other faces, endings or oxygen contents can give very different values."], "caution": "Some of these results are doubtful; see the notes after them.", "substrate": {"formula": "YPt3", "space_group": "Pm-3m", "lattice_lengths_A": [4.088, 4.088, 4.088], "face": "(110)", "cells_in_the_ending": 1, "outer_planes_before_relaxing": "Pt₂, YPt at 1.4 Å, Pt₂ at 2.9 Å", "on_the_relaxed_bare_face": "each element's outermost atom lies at a depth of 0.0 Å for Pt and 1.2 Å for Y", "bare_work_function_eV": 4.88}, "film": {"formula": "LaPb3", "space_group": "Pm-3m", "lattice_lengths_A": [4.921, 4.921, 4.921], "face": "(110)", "cells_in_the_ending": 1, "outer_planes_before_relaxing": "LaPb, Pb₂ at 1.7 Å", "on_the_relaxed_bare_face": "each element's outermost atom lies at a depth of 0.0 Å for Pb and 0.4 Å for La", "note": "The lattice lengths are the unstrained crystal's, and the bare levels the strained film's.", "bare_work_function_eV": 3.3}, "fit": "2 cells of LaPb₃(110) on 3 of YPt₃(110), with [1-10] along [1-11], in 70.9 Å² and 80 atoms; the film is strained by +1.8% and +1.8% in the plane and −1.3% along its normal", "values": {"work_of_separation_J_per_m2": 3.12, "shortest_distance_across_A": 2.7, "contact_potential_eV": -1.58}, "standard_errors": {}, "definitions": {"work_of_separation_J_per_m2": "The energy to part the interface into two relaxed slabs, with the film still strained.", "shortest_distance_across_A": "The shortest distance between an atom of the substrate and one of the film.", "contact_potential_eV": "The film's work function less the substrate's, on the bare faces that join."}, "search": ["the learned potential PET-MAD, with D3's dispersion, relaxed 80 placings of 9 pairs of endings, and has a work of separation of 3.18 J/m² for this one", "YPt₃ ends, before relaxing and in one cell of its face, in Pt₂, YPt at 1.4 Å, Pt₂ at 2.9 Å", "LaPb₃ ends, before relaxing and in one cell of its face, in LaPb, Pb₂ at 1.7 Å"], "other_endings": ["in the same DFT with LaPb₃ ending in Pb, LaPb at 1.7 Å (the cut goes through a plane of Pb₂, and leaves it partly filled, with Pb), which ranks 0.12 J/m² behind: contact potential −0.96 eV and work of separation 3.01 J/m², with a bare work function of 3.92 eV for LaPb₃ and Pb–Pt nearest across (its joined cell's furthest atom, of Pb, moved 0.78 Å)", "in the same DFT with LaPb₃ ending in Pb₂, LaPb at 1.7 Å, which ranks 0.33 J/m² behind: contact potential −0.92 eV and work of separation 2.78 J/m², with a bare work function of 3.96 eV for LaPb₃ and Pb–Pt nearest across (its joined cell's furthest atom, of Pb, moved 1.75 Å; less sure, for a rearranged joined cell)"], "bonding": "shortest distance across 2.70 Å (Pb–Pt, the film's atom first); contacts within 1.17 times their covalent radii and 0.7 Å of both atoms' shortest: Pb–Pt 19.7 per nm² at 2.70–3.29 Å, La–Pt 12.7 per nm² at 2.83–3.51 Å", "structure": {"cell_A": [[4.088, 5.782, 0.0], [-8.176, 5.782, 0.0], [0.0, 0.0, 38.4]], "symbols": "Y Pt Pt Pt Y Pt Pt Pt Y Pt Pt Pt Y Pt Pt Pt Y Pt Pt Pt Y Pt Pt Pt Y Pt Pt Pt Y Pt Pt Pt Y Pt Pt Pt Y Pt Pt Pt Y Pt Pt Pt Y Pt Pt Pt Pb Pb La Pb Pb Pb La Pb Pb Pb La Pb Pb Pb La Pb Pb Pb La Pb Pb Pb La Pb Pb Pb La Pb Pb Pb La Pb", "substrate_atoms": 48, "positions_from_the_learned_potential_A": [[-4.09, 5.79, 7.26], [-4.09, 8.67, 7.48], [-2.05, 7.2, 8.62], [-6.13, 4.36, 8.62], [-4.09, 8.68, 10.21], [-4.09, 5.79, 10.1], [-6.13, 4.35, 11.62], [-2.04, 7.22, 11.62], [-4.09, 5.79, 13.04], [-4.11, 8.67, 13.09], [-2.05, 7.25, 14.46], [-2.05, 10.09, 14.47], [-4.1, 8.69, 16.04], [-4.08, 5.77, 15.89], [-6.04, 4.35, 17.32], [-1.97, 7.18, 17.25], [4.08, 5.79, 7.26], [0.0, 2.89, 7.48], [-6.13, 7.2, 8.62], [2.04, 4.36, 8.62], [-0.0, 2.89, 10.21], [0.0, 0.0, 10.1], [2.04, 4.35, 11.62], [-6.13, 7.22, 11.62], [4.08, 5.77, 13.05], [-0.0, 2.89, 13.12], [-6.16, 7.24, 14.52], [2.02, 4.32, 14.54], [-0.07, 2.87, 16.14], [4.06, 5.79, 15.96], [1.99, 4.49, 17.36], [-6.09, 7.04, 17.34], [-0.01, 5.79, 7.26], [0.0, 8.67, 7.48], [2.04, 7.2, 8.62], [-2.04, 4.36, 8.62], [-4.09, 2.89, 10.21], [0.0, 5.79, 10.1], [-2.04, 4.35, 11.62], [2.04, 7.22, 11.62], [0.01, 5.79, 13.07], [-4.07, 2.9, 13.05], [-2.02, 1.44, 14.53], [-2.0, 4.35, 14.52], [-4.02, 2.9, 15.88], [-0.01, 5.78, 16.0], [-2.15, 4.39, 17.47], [1.87, 7.23, 17.61], [-5.76, 5.49, 31.14], [-3.59, 8.54, 31.13], [-2.63, 5.57, 29.44], [-0.59, 8.46, 29.76], [-3.65, 8.47, 27.82], [-5.71, 5.56, 27.82], [-0.59, 8.46, 26.09], [-2.64, 5.56, 26.09], [-5.7, 5.56, 24.38], [-3.66, 8.46, 24.38], [-2.54, 5.49, 22.58], [-0.46, 8.39, 22.71], [-3.6, 8.56, 21.21], [-5.79, 5.48, 21.31], [-0.63, 8.53, 19.33], [-3.84, 6.14, 18.91], [-1.67, 2.6, 31.14], [0.49, 5.65, 31.13], [1.45, 2.68, 29.44], [3.5, 5.57, 29.76], [0.44, 5.58, 27.82], [-1.62, 2.66, 27.82], [3.49, 5.56, 26.09], [1.45, 2.67, 26.09], [-1.62, 2.67, 24.38], [0.43, 5.56, 24.38], [1.36, 2.71, 22.72], [3.32, 5.7, 22.58], [0.68, 5.75, 20.64], [-1.43, 3.1, 19.91], [-4.13, 11.44, 18.98], [1.79, 2.87, 19.5]], "relaxed_positions_A": [[-4.09, 5.79, 7.26], [-4.09, 8.67, 7.48], [-2.05, 7.2, 8.62], [-6.13, 4.36, 8.62], [-4.09, 8.68, 10.21], [-4.09, 5.79, 10.1], [-6.13, 4.35, 11.62], [-2.04, 7.22, 11.62], [-4.09, 5.79, 13.03], [-4.11, 8.67, 13.11], [-2.04, 7.25, 14.49], [-2.06, 10.11, 14.48], [-4.09, 8.66, 16.02], [-4.06, 5.77, 15.88], [-6.06, 4.35, 17.3], [-1.88, 7.18, 17.3], [4.08, 5.79, 7.26], [0.0, 2.89, 7.48], [-6.13, 7.2, 8.62], [2.04, 4.36, 8.62], [-0.0, 2.89, 10.21], [0.0, 0.0, 10.1], [2.04, 4.35, 11.62], [-6.13, 7.22, 11.62], [4.08, 5.78, 13.04], [-0.0, 2.88, 13.13], [-6.15, 7.22, 14.55], [2.02, 4.3, 14.55], [-0.06, 2.87, 16.09], [4.04, 5.77, 15.96], [1.97, 4.48, 17.37], [-6.11, 7.05, 17.34], [-0.01, 5.79, 7.26], [0.0, 8.67, 7.48], [2.04, 7.2, 8.62], [-2.04, 4.36, 8.62], [-4.09, 2.89, 10.21], [0.0, 5.79, 10.1], [-2.04, 4.35, 11.62], [2.04, 7.22, 11.62], [0.01, 5.78, 13.04], [-4.07, 2.89, 13.06], [-2.02, 1.43, 14.54], [-2.0, 4.36, 14.53], [-4.02, 2.91, 15.87], [0.01, 5.79, 15.92], [-2.13, 4.39, 17.52], [1.87, 7.26, 17.58], [-5.76, 5.48, 31.22], [-3.59, 8.54, 31.21], [-2.63, 5.56, 29.52], [-0.59, 8.45, 29.84], [-3.64, 8.47, 27.9], [-5.7, 5.55, 27.9], [-0.59, 8.45, 26.18], [-2.64, 5.56, 26.18], [-5.7, 5.56, 24.46], [-3.66, 8.45, 24.46], [-2.63, 5.55, 22.74], [-0.43, 8.35, 22.74], [-3.58, 8.57, 21.24], [-5.78, 5.53, 21.35], [-0.65, 8.76, 19.4], [-3.87, 6.24, 18.86], [-1.67, 2.59, 31.22], [0.5, 5.64, 31.21], [1.46, 2.67, 29.52], [3.5, 5.56, 29.84], [0.45, 5.58, 27.9], [-1.62, 2.66, 27.9], [3.5, 5.56, 26.18], [1.45, 2.67, 26.18], [-1.61, 2.67, 24.46], [0.43, 5.56, 24.46], [1.43, 2.65, 22.79], [3.26, 5.69, 22.6], [-0.0, 5.6, 19.12], [-1.48, 2.87, 19.97], [-4.11, 11.35, 18.98], [1.74, 2.83, 19.53]], "largest_force_eV_per_A": 0.018}, "notes_on_the_results": {"warnings": ["The joined cell has rearranged, moving an atom of Pb in LaPb₃ by 2.0 Å, and another search could end elsewhere."]}, "run_times": ["structure search with the learned potential PET-MAD and D3 (80 atoms): 363 s on 16 vCPUs (AMD EPYC).", "r²SCAN+rVV10 relaxation of a slab in our DFT code, 7 runs (32 to 80 atoms): 28 to 200 s each on 16 vCPUs (AMD EPYC).", "r²SCAN+rVV10 single point of a slab in our DFT code, 7 runs (32 to 80 atoms): 36 to 257 s each on 16 vCPUs (AMD EPYC, Intel Xeon)."]}